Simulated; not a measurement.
{"formula": "Cr8Mn", "space_group": "I4/mmm", "property": "orbital make-up of the electronic states", "method": {"name": "r²SCAN, with Löwdin's projections of the states", "program": "our DFT code", "known_error": "In our tests on 61 crystals, our DFT code and VASP agreed within 0.05 eV on a centre and 1 point on a share nine times in ten, but another choice of orbitals often changes a share by 10 to 60% of itself, and typically moves a centre by 0.1 eV, or by 0.3 for an early metal's d and 0.7 for a metal's p."}, "notes": ["Our DFT code projects the states on free atoms' orbitals, made orthogonal by Löwdin's method, and our own script averages over energy, so counts and shares are approximate.", "A shell's centre is the mean energy of the middle 80% of its filled states, over all its element's atoms, and its marks are the means around their 10% and 90% points. Its count includes its share of the bonds, so a formally empty shell has one too.", "Energies are from the Fermi level, and states are counted down to −12 eV, or −17 for Cr 3d. A shell may have gaps between its marks, so its centre is a mean and needn't be a level. Weight in a distant band can pull a mark far out, and the centre too.", "Densities of states are of both spins, and are converged to about 5%, except beside narrow peaks and in dips. Those at the Fermi level are averaged over about 0.1 eV, so beside a steep edge they take in its tail.", "The rest of the states lies in shells that aren't named, such as most elements' outer s, or in no orbital, as between the atoms. Most metals' empty p shells aren't projected on, so their neighbours' counts and shares take in part of that weight.", "The remaining notes are on the crystal's structure and ground state.", "r²SCAN puts the magnetic metals Cr, Fe and Co too low in energy beside many of their compounds, so one that has been made can seem unstable, most of all where that element is among its competing phases.", "r²SCAN can give a metal moments that are too large, or that the real one lacks, and can choose the wrong order.", "r²SCAN's large moments on Cr made several metals' volumes over 5% too large in our tests."], "structure": {"cell": {"a": 8.919, "c": 2.971}, "sites": [["Cr", "8h", 0.3325, 0.3325, 0], ["Cr", "8i", 0.3332, 0, 0], ["Mn", "2a", 0, 0, 0]], "relaxed_in": "r²SCAN", "starting_structure": "a calculated one from the Alexandria database"}, "values": {"filled_shells": {"Cr 3d": {"electrons_per_atom": 5.0, "centre_eV": -2.73, "lower_mark_eV": -4.2, "upper_mark_eV": -1.6}, "Mn 3d": {"electrons_per_atom": 5.6, "centre_eV": -3.54, "lower_mark_eV": -4.7, "upper_mark_eV": -1.8}}, "states_at_the_fermi_level_per_eV_per_atom": 0.37, "mean_states_per_eV_per_atom_in_ranges_from_the_fermi_level": {"−1.5 to 0 eV": 0.33, "−0.3 to 0 eV": 0.28, "0 to 0.3 eV": 0.46, "0 to 1.5 eV": 1.57}, "shares_at_the_fermi_level_percent": {"Cr 3d": 71, "Mn 3d": 14, "the rest": 15}, "states_at_the_fermi_level_per_eV_per_atom_of_its_element": {"Cr 3d": 0.3, "Mn 3d": 0.47}}, "ground_state": {"method": "r²SCAN", "program": "our DFT code", "energy_above_hull_meV_per_atom": 18, "magnetic_order": "antiferromagnetic"}, "notes_on_the_results": {"notes": ["Within 1.5 eV of the Fermi level the density of states, per eV and atom and averaged over about 0.1 eV, is highest (2.60) at +1.45 eV. Within 1.5 eV of the Fermi level it is lowest (0.12) at −0.60 eV."]}, "run_times": {"this_property": ["Our DFT code, r²SCAN single point with density of states (18 atoms, 192 k-points, 1,408-point k-mesh for the density of states, spin-polarised): 57 s on 16 vCPUs (AMD EPYC)."]}}